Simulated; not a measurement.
{"formula": "InTe", "space_group": "Fm-3m", "property": "Raman spectrum", "method": {"name": "harmonic modes at Γ, from force constants by displacements in r²SCAN+rVV10", "program": "The DFT code, with our own scripts for the modes and their symmetries", "known_error": "In our tests on 8 metals, half of 23 measured Raman lines were met within 2.1%, but three were 13 to 15% off."}, "notes": ["The k-points can move a metal's low modes far: in our tests a denser mesh raised one by half in one metal, and made a large imaginary one real in another.", "The values leave out spin–orbit coupling.", "The remaining notes are on the crystal's structure and ground state.", "The measured crystal that matches it was made under high pressure, and may be only metastable at normal pressure.", "A real form can lie above another if it is made at high pressure or temperature. DFT can also misrank two forms, as r²SCAN puts rutile above anatase, and hcp Co above bcc."], "caution": "The crystal's structure or ground state is in some doubt; see the notes after the results.", "structure": {"cell": {"a": 6.19}, "sites": [["In", "4a", 0, 0, 0], ["Te", "4b", 0.5, 0.5, 0.5]], "relaxed_in": "r²SCAN+rVV10", "starting_structure": "a measured one from the Crystallography Open Database"}, "values": {"lines_allowed_by_symmetry": 0, "strongest_line_cm-1": null, "strongest_line_percent_of_area": null, "strongest_line_efficiency_1e-9_per_cm_per_sr": 0, "total_efficiency_1e-9_per_cm_per_sr": 0, "lines": [], "optical_modes_by_where_symmetry_allows_them": {"infrared": "T1u"}}, "ground_state": {"method": "r²SCAN+rVV10", "program": "dft", "energy_above_hull_meV_per_atom": 48, "magnetic_order": "none"}, "notes_on_the_results": {"notes": ["There is no first-order Raman line. Weaker scattering by pairs of phonons isn't calculated.", "A separate calculation of its harmonic spectrum, by frozen waves, found no imaginary mode at its own wavevectors.", "The remaining notes are on the crystal's structure and ground state.", "The crystal lies 48 meV per atom above another structure of this formula, one built by analogy with a form of InSe, in space group R3m."]}, "run_times": {"this_property": ["r²SCAN+rVV10 finite-difference Γ-point phonons with their ground state (2 atoms, 15×15×15 k-mesh): 12 s on 16 vCPUs (Intel Xeon)."]}}